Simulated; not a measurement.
{"formula": "Pd4Pt5Cu", "space_group": "P4/mmm", "property": "plasma frequency and Fermi velocity", "method": {"name": "r²SCAN", "program": "The DFT code and BoltzTraP2 26.3.1", "known_error": "In our tests on 28 metals, its plasma frequencies missed the measured ones by 13% in the median and were mostly too high, most of all in the magnets Fe and FeSn, at 1.7 and 2.6 times the measured."}, "notes": ["BoltzTraP2 interpolated the bands from 6125 irreducible k-points. The sums over the Fermi surface are at 300 K, without spin–orbit coupling. The plasma frequency is Drude's, unscreened. All electrons are taken to have one mean free path λ, which isn't calculated. Correlations that make electrons heavier are left out.", "These are the figures of the magnetic order that is given, and can change much with that order."], "caution": "The crystal's structure or ground state is in some doubt; see the notes after the results.", "values": {"plasma_frequency_eV": 6.31, "rms_fermi_velocity_1e5_m_per_s": 3.86, "resistivity_times_mean_free_path_1e-16_ohm_m2": 6.11, "lowest_plasma_frequency_eV": 5.5, "highest_plasma_frequency_eV": 6.68, "resistivity_times_mean_free_path_along_best_axis_1e-16_ohm_m2": 5.38, "resistivity_times_mean_free_path_along_worst_axis_1e-16_ohm_m2": 8.37, "spin_polarisation_of_current_percent": 8}, "structure": {"cell": {"a": 2.761, "c": 19.345}, "sites": [["Pd", "2g", 0, 0, 0.102], ["Pd", "2g", 0, 0, 0.3058], ["Pt", "1c", 0.5, 0.5, 0], ["Pt", "2h", 0.5, 0.5, 0.2038], ["Pt", "2h", 0.5, 0.5, 0.4085], ["Cu", "1b", 0, 0, 0.5]], "relaxed_in": "r²SCAN", "starting_structure": "a calculated one from the Alexandria database"}, "ground_state": {"method": "r²SCAN", "program": "dft", "energy_above_hull_meV_per_atom": 21, "magnetic_order": "ferromagnetic", "kind_of_order_is_decided_in_this_method": false}, "notes_on_the_results": {"notes": ["The plasma frequency is 6.68 eV in the ab plane and 5.50 along c, with a root mean square of 6.31.", "The resistivity times λ is 5.38 × 10⁻¹⁶ Ω m² in the ab plane and 8.37 along c, with a harmonic mean of 6.11.", "The mean plasma frequency is 4.64 eV for the majority spin and 4.28 eV for the minority spin, which add in squares. In these sums the two spins have 0.61 and 0.90 states per eV and atom, with root-mean-square velocities of 4.47 and 3.39 × 10⁵ m/s. With one relaxation time, the current's spin polarisation is 8%, in favour of the majority spin.", "The remaining notes are on the crystal's structure and ground state.", "The magnetic order is undecided, since the lowest states are too close to rank with confidence. DFT often gives a metal weak moments that the real one lacks, so this one's may not be real.", "The moments vanish in a run with spin–orbit coupling, so the magnetic order that is given may exist only without it."]}, "run_times": {"this_property": ["r²SCAN single point with band energies, 35 runs (10 atoms, 676 k-points, spin-polarised): from 21 s (bands at 77 k-points) to 50 s (bands at 320 k-points) on 16 vCPUs (AMD EPYC), summing to 19 min.", "BoltzTraP2, band interpolation and Boltzmann transport, 5 runs (10 atoms, 45 bands): from 37 s (364 irreducible k-points) to 90 s (2,379 irreducible k-points) on 4 vCPUs (Intel Xeon), summing to 4.3 min.", "BoltzTraP2, band interpolation and Boltzmann transport (10 atoms, 46 bands, 6,125 irreducible k-points): 4.9 min on 32 vCPUs (AMD EPYC).", "Together these used 7.9 vCPU-hours."]}}